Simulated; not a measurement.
{"formula": "TaCoNi14", "space_group": "Amm2", "property": "plasma frequency and Fermi velocity", "method": {"name": "r²SCAN", "program": "The DFT code and BoltzTraP2 26.3.1", "known_error": "In our tests on 28 metals, its plasma frequencies missed the measured ones by 13% in the median and were mostly too high, most of all in the magnets Fe and FeSn, at 1.7 and 2.6 times the measured."}, "notes": ["BoltzTraP2 interpolated the bands from 1379 irreducible k-points. The sums over the Fermi surface are at 300 K, without spin–orbit coupling. The plasma frequency is Drude's, unscreened. All electrons are taken to have one mean free path λ, which isn't calculated. Correlations that make electrons heavier are left out.", "These are the figures of the magnetic order that is given, and can change much with that order.", "The remaining notes are on the crystal's structure and ground state.", "r²SCAN puts the magnetic metals Cr, Fe and Co too low in energy beside many of their compounds, so one that has been made can seem unstable, most of all where that element is among its competing phases.", "r²SCAN can give a metal moments that are too large, or that the real one lacks, and can choose the wrong order."], "values": {"plasma_frequency_eV": 3.37, "rms_fermi_velocity_1e5_m_per_s": 2.01, "resistivity_times_mean_free_path_1e-16_ohm_m2": 11.0, "lowest_plasma_frequency_eV": 2.84, "highest_plasma_frequency_eV": 3.66, "resistivity_times_mean_free_path_along_best_axis_1e-16_ohm_m2": 9.27, "resistivity_times_mean_free_path_along_worst_axis_1e-16_ohm_m2": 15.5, "spin_polarisation_of_current_percent": 23}, "structure": {"cell": {"a": 8.16, "b": 4.979, "c": 8.631}, "sites": [["Ta", "2a", 0, 0, 0], ["Co", "2a", 0, 0, 0.4991], ["Ni", "2b", 0.5, 0, 0.3323], ["Ni", "2b", 0.5, 0, 0.8312], ["Ni", "4c", 0.2477, 0, 0.6638], ["Ni", "4c", 0.2551, 0, 0.1666], ["Ni", "4d", 0, 0.2477, 0.2502], ["Ni", "4e", 0.5, 0.2493, 0.5827], ["Ni", "8f", 0.2542, 0.2472, 0.4146]], "relaxed_in": "r²SCAN", "starting_structure": "a calculated one from the Alexandria database"}, "ground_state": {"method": "r²SCAN", "program": "dft", "energy_above_hull_meV_per_atom": 86, "magnetic_order": "ferromagnetic"}, "notes_on_the_results": {"notes": ["The plasma frequency is 3.66 eV along b, 3.55 along c and 2.84 along a, with a root mean square of 3.37.", "The resistivity times λ is 9.27 × 10⁻¹⁶ Ω m² along b, 9.98 along c and 15.5 along a, with a harmonic mean of 11.0.", "The mean plasma frequency is 2.63 eV for the majority spin and 2.09 eV for the minority spin, which add in squares. In these sums the two spins have 0.16 and 1.02 states per eV and atom, with root-mean-square velocities of 4.23 and 1.34 × 10⁵ m/s. With one relaxation time, the current's spin polarisation is 23%, in favour of the majority spin."]}, "run_times": {"this_property": ["r²SCAN single point with band energies, 17 runs (16 atoms, 1,296 k-points, spin-polarised): from 3.3 min (bands at 230 k-points) to 7.5 min (bands at 160 k-points) on 16 vCPUs (Intel Xeon), summing to 82 min.", "BoltzTraP2, band interpolation and Boltzmann transport, 4 runs (16 atoms, 31 bands): from 8 s (90 irreducible k-points) to 34 s (1,379 irreducible k-points) on 4 vCPUs (AMD EPYC), summing to 62 s.", "Together these used 22 vCPU-hours."]}}